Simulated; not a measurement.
{"step": "cyclo[CH2CH2CHCHCH]* → CpH* + H*", "abbreviations": {"CpH": "cyclopentadiene, C5H6"}, "face": "NiSi₂(111)", "about": "Part of a network of reactions for the thermal atomic layer deposition of NiSi2 on itself. The slab was cut from the crystal at rev-vdW-DF2's lattice (a = 5.437 Å), and is 10.9 Å thick, with its lowest 50% of atoms held and Si outermost. In rev-vdW-DF2 it had the lowest surface energy of 18 endings of 9 low-index faces that aren't polar, each in its smallest cell, at chemical potentials midway between those of the film's equilibria with its two neighbouring solids. In rev-vdW-DF2's tests of this slab with Cl, CO and an adatom, a finer k-mesh than the energies' moved an energy of adsorption by up to 0.02 eV (2.5%), a wider cell (where the site was the same) by 0.009 eV (1.1%), and more held layers by 0.01 eV (1.2%), where the percentages are of those energies' mean size.", "method": "Plane-wave PAW DFT in our DFT code. rev-vdW-DF2 made the structures and vibrations, from starts that learned potentials proposed, and r²SCAN+rVV10, optB88-vdW and RPBE are single points on those structures. optB88-vdW is close kin to rev-vdW-DF2, so their agreement shows little, and RPBE has no dispersion, so it binds large fragments too weakly. A star marks what is adsorbed. Each fragment is alone in its cell on a clean face, where a film that grows is crowded and rough. Energies are electronic, with no zero-point energy unless they say so. The slab is Ni36Si72, with its lowest 54 atoms held, in a cell of 1.15 nm² by 27.5 Å, with a dipole correction. Its k-mesh is 2×2 shifted for structures and 3×3 shifted for energies, which are extrapolated from a Gaussian smearing of 0.2 eV. Each energy had a search for lower electronic states. rev-vdW-DF2's also tested for a magnet, and the other methods have spin only where it found one. Wavenumbers are with the slab held still, so by the reduced mass the stretch of a bond to one of its atoms is too low, by up to about half where that atom is much the lighter. Reactants and products are each at their lowest found, and apart, from runs that aren't among those timed here. Atoms count as bonded within 1.22 times the sum of their covalent radii plus 0.1 Å, and hollows of different stacking aren't told apart.", "search": "The learned potential PET-MAD began 18 scans and 40 guesses with the bonds half made, and refined the lowest, which it also tried at 24 other places. Another learned potential climbed from 32 copies of the lowest tops. DFT tried 2 of the lowest paths, and a lower one may exist. Moves between sites and conformers are taken to be faster than the step. One calculator jumped between all these structures, which is the likely cause of any warning on its trajectory's energy.", "known_errors": ["Against 15 barriers of small molecules on Ru, Rh, Ir and NiAl, derived from measurements (three are those of functionals that match molecular beams, one of them RPBE), the mean absolute error was 0.41 eV (46% of the mean size) in rev-vdW-DF2, 0.50 (55%) in r²SCAN+rVV10, 0.35 (39%) in optB88-vdW and 0.16 (18%) in RPBE. On average rev-vdW-DF2 put the 7 from the gas 0.56 eV (77%) too low, the 5 splittings on the surface 0.29 eV (31%) too low and the 3 recombinations 0.28 eV (22%) too high. In rev-vdW-DF2, 29 differences between them of over 0.2 eV (0.87 on average) were 58% off, and 86% had the right sign. So rev-vdW-DF2 missed our pass mark (0.2 eV and 25%, with differences under 50% off and 85% right in sign). RPBE met it. Trends between faces are barely tested. No measured case had a halogen, a precursor or a large ligand, or was on Mo or a silicide.", "A random 162 steps were searched again on PET-MAD alone, about three times as hard and from another seed. In rev-vdW-DF2 its top was over 0.1 eV lower (about 14% of a typical barrier) in 24, and that much higher in 11. Only 10 of the lower ones were converged saddles that lead to the products, and those were at most 0.5 eV lower.", "As a test of the program alone, VASP made r²SCAN+rVV10 single points on the same structures for 1099 steps of smaller fragments without spin. Its barriers differed from our DFT code's by a mean 0.004 eV (0.6% of their mean size), and by at most 0.03."], "outcome": "The top is a saddle that was converged on DFT's forces, with a negative curvature along its mode. DFT relaxations from its two sides gave the structures before and after it. Those could stop at 0.05 eV/Å, so either may be a shelf and no true minimum.", "top_above_the_reactants_eV": {"rev-vdW-DF2": 1.08, "r²SCAN+rVV10": 1.09, "optB88-vdW": 1.08, "RPBE": 1.03, "range": "0.06 eV, 6% of their mean size (0.01 eV without RPBE)"}, "reaction_energy_eV": {"rev-vdW-DF2": 0.18, "r²SCAN+rVV10": 0.09, "optB88-vdW": 0.17, "RPBE": 0.2, "range": "0.11 eV, 69% of their mean size (0.09 eV without RPBE)", "signs": "agree"}, "rates": {"about": "By transition-state theory, at kT/h over the highest in free energy of the top and the two sides, with no tunnelling, diffusion or count of equivalent paths. Where two fragments meet, a constant is per site, and is to be multiplied by both coverages. The adsorbate's atoms vibrate harmonically on a rigid slab, with imaginary modes and those under 50 cm⁻¹ raised to that, which understates the entropy of what is loosely bound.", "°C": [200, 300, 400], "forward": {"rev-vdW-DF2_zero_point_change_to_the_top_eV": -0.18, "rev-vdW-DF2_prefactor_over_the_top_at_300_°C_per_s": "4.3e+13", "log10_rate_constant_per_s": {"rev-vdW-DF2": [3.9, 5.7, 7.0], "r²SCAN+rVV10": [3.9, 5.7, 7.0], "optB88-vdW": [3.9, 5.7, 7.0], "RPBE": [4.5, 6.2, 7.4], "range": [0.6, 0.5, 0.4], "range_without_RPBE": [0.0, 0.0, 0.0]}}, "backward": {"rev-vdW-DF2_zero_point_change_to_the_top_eV": -0.06, "rev-vdW-DF2_prefactor_over_the_top_at_300_°C_per_s": "2.7e+13", "log10_rate_constant_per_s": {"rev-vdW-DF2": [4.5, 6.1, 7.2], "r²SCAN+rVV10": [3.5, 5.3, 6.5], "optB88-vdW": [4.4, 6.0, 7.1], "RPBE": [5.2, 6.7, 7.7], "range": [1.7, 1.4, 1.2], "range_without_RPBE": [1.0, 0.8, 0.7]}}}, "in_rev-vdW-DF2": {"apart": {"cyclo[CH2CH2CHCHCH]*": "C to 1 Si (×3)", "CpH*": "C to 1 Si (×2)", "H*": "H to 1 Si"}, "along_the_path": {"before": {"eV_against_the_top_on_the_structures_mesh": -0.95, "parting_C8–H9_Å": 1.11, "bonded": "C to 1 Si"}, "top": {"eV_against_the_top_on_the_structures_mesh": 0.0, "parting_C8–H9_Å": 1.95, "bonded": "C to 1 Si; H to 1 Si"}, "after": {"eV_against_the_top_on_the_structures_mesh": -0.02, "parting_C8–H9_Å": 2.53, "bonded": "C to 1 Si; H to 1 Si"}}, "at_the_top": {"bonds_to_the_slab_Å": {"C3–Si(s)": [2.0], "H9–Si(s)": [1.56]}, "own_bonds_Å": {"C1–C3": 1.47, "C3–C5": 1.54, "C5–C8": 1.5, "C1–C11": 1.4, "C8–C11": 1.39}, "bader_charge_e": -0.84, "bader_charges_e": {"C1": -0.05, "C3": -0.51, "C5": 0.02, "C8": -0.04, "C11": -0.01}, "work_function_eV": {"clean": 4.74, "with_it": 3.99}, "largest_move_of_a_slab_atom_Å": 0.13, "wavenumbers_cm-1": "177i 77 93 124 195 205 310 490 562 644 701 751 778 796 856 875 912 933 984 1018 1064 1079 1109 1207 1239 1301 1376 1395 1431 1644 2841 2912 2952 3095 3109 3124", "structure_Å": "C1 0.00 0.00 2.38; H2 -1.07 0.12 2.23; C3 0.99 1.03 2.02; H4 0.72 2.05 2.34; C5 2.31 0.49 2.61; H6 2.63 1.11 3.47; H7 3.18 0.53 1.91; C8 1.99 -0.90 3.06; H9 2.68 -1.87 1.52; H10 2.68 -1.54 3.59; C11 0.61 -1.11 2.95; H12 0.09 -2.02 3.25; Si(s) 0.98 1.21 0.03; Si(s) 2.87 -2.08 -0.01"}}, "run_times": ["a search for a fragment's poses with the learned potential PET-MAD (120 atoms): 924 s on 16 vCPUs (AMD EPYC).", "a search for a step's saddles with the learned potential PET-MAD (120 atoms): 1,460 s on 16 vCPUs (AMD EPYC).", "rev-vdW-DF2 search for a saddle and its ends in our DFT code, with the learned potential PET-MAD choosing the steps (120 atoms): 817 s on 16 vCPUs (AMD EPYC).", "rev-vdW-DF2 relaxation of a slab in our DFT code (108 atoms): 33 s on 16 vCPUs (AMD EPYC).", "rev-vdW-DF2 single point on a slab in our DFT code, with a search for lower electronic states, 3 runs (108 to 120 atoms): 26 to 473 s each on 16 vCPUs (AMD EPYC).", "r²SCAN+rVV10 single point on a slab in our DFT code, with a search for lower electronic states, 2 runs (108 to 120 atoms): 128 to 162 s each on 16 vCPUs (AMD EPYC).", "optB88-vdW single point on a slab in our DFT code, with a search for lower electronic states, 2 runs (108 to 120 atoms): 47 to 65 s each on 16 vCPUs (AMD EPYC).", "RPBE single point on a slab in our DFT code, with a search for lower electronic states, 2 runs (108 to 120 atoms): 44 to 45 s each on 16 vCPUs (AMD EPYC).", "searches for saddles and their ends with a learned potential, and not DFT (120 atoms): 20 s on one shared H100.", "rev-vdW-DF2 force constants of an adsorbate by finite differences in our DFT code, 2 runs (120 atoms): 481 to 520 s each on 16 vCPUs (AMD EPYC)."]}